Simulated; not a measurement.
{"formula": "Ba8Rh2N", "space_group": "C2/m", "property": "relaxed structure and formation energy", "method": {"name": "r²SCAN+rVV10", "program": "dft", "known_error": "On layered crystals in our tests, it missed measured formation enthalpies by 0.08 eV per atom and volumes by 1.9% on average. Its competing phases and elements may have used any of our builds. Put on one zero, their energies agreed within 0.13 meV per atom in nine of ten, but about one magnetic run in fifty ended in another state."}, "notes": ["The hull is built from a list of measured and predicted phases of these elements, in the same method. Most of those were relaxed by a learned potential and then loosely by DFT, which in a few left the potential's cell as it was.", "In our tests the cohesive energies of 22 transition metals missed by 0.4 eV per atom on average, and a compound carries its elements' errors in proportion.", "The states at the Fermi level are averaged over about 0.1 eV.", "A label such as Ba1 counts that element's sites, in the structure's order.", "The formation energy is relative to bcc Ba, fcc Rh and N₂ molecules.", "Our list of phases has no other structure of this formula, so none was compared."], "caution": "Some of these results are doubtful; see the notes after them.", "structure": {"cell": {"a": 12.566, "b": 9.913, "c": 7.465, "beta": 101.93}, "sites": [["Ba", "4i", 0.1568, 0, 0.2875], ["Ba", "4i", 0.4291, 0, 0.7312], ["Ba", "8j", 0.1235, 0.1832, 0.8371], ["Rh", "4i", 0.3248, 0, 0.0443], ["N", "2a", 0, 0, 0]], "relaxed_in": "r²SCAN+rVV10", "before_relaxation": {"source": "a calculated one from the Alexandria database", "space_group": "C2/m", "cell": {"a": 12.927, "b": 10.015, "c": 7.579, "beta": 100.83}, "sites": [["Ba", "4i", 0.1524, 0, 0.2867], ["Ba", "4i", 0.4254, 0, 0.7292], ["Ba", "8j", 0.1256, 0.1853, 0.8374], ["Rh", "4i", 0.3257, 0, 0.0549], ["N", "2a", 0, 0, 0]]}}, "values": {"formation_energy_eV_per_atom": -0.256, "energy_above_hull_meV_per_atom": 57, "cohesive_energy_eV_per_atom": 3.37, "band_gap_eV": 0.0, "states_at_fermi_level_per_eV_per_atom": 0.62, "unenhanced_sommerfeld_coefficient_mJ_per_K2_per_mol_of_atoms": 1.45, "density_g_per_cm3": 4.81, "volume_Å3_per_atom": 41.35, "magnetic_order": "ferromagnetic", "kind_of_order_is_decided_in_this_method": false, "net_moment_μB_per_formula_unit": 0.59, "dimensions_of_bonding": 2, "is_polar": false, "nearest_neighbours_Å": {"Ba–N": 2.6, "Ba–Rh": 2.91}, "neighbours": {"Ba1": "1 N at 2.60 Å and 1 Rh at 3.06 Å (N–Ba–Rh 90°)", "Ba2": "2 Rh at 2.91 and 3.20 Å (97° apart)", "Ba3": "1 N at 2.82 Å and 2 Rh at 3.24 and 3.29 Å", "Rh": "7 Ba at 2.91 to 3.29 Å [distorted pentagonal bipyramid]", "N": "6 Ba (2 at 2.60 and 4 at 2.82 Å) [NBa₆ octahedron, angles 80 to 100°]"}, "shortest_distances_of_other_pairs_Å": {"Ba–Ba": 3.63}, "lowest_mixture_of_other_formulas": [{"formula": "Ba3Rh", "space_group": "C2/m", "share_of_atoms": 0.727, "formation_energy_eV_per_atom": -0.191, "structure_is_by_analogy": true}, {"formula": "Ba2N", "space_group": "R-3m", "share_of_atoms": 0.273, "formation_energy_eV_per_atom": -0.637, "structure_is_from": "the Materials Project"}], "energy_above_that_mixture_meV_per_atom": 57}, "notes_on_the_results": {"notes": ["DFT reaches this structure both by itself and after a learned potential has taken the relaxation's first steps. No distortion of lower symmetry was looked for, except any that an order of spins or orbitals brings, so the crystal may be unstable against one.", "The strongest bonds, judged by their lengths, form layers, and the shortest contact between those is Ba–Ba at 4.20 Å.", "The magnetic order is undecided, since no order with opposed spins was tried. DFT often gives a metal weak moments that the real one lacks, so this one's may not be real.", "The Ba–Ba contact of 4.20 Å isn't counted as a bond, but is at most 5% longer than the bonds in Ba metal, so the crystal's bonding may well be three-dimensional after all."]}, "run_times": {"relaxation_and_ground_state": ["The learned potential PET-MAD, first guess at the structure, which DFT may not use (11 atoms): 14 s on 4 vCPUs (AMD EPYC).", "r²SCAN+rVV10 single point, 3 runs (11 atoms): from 19 s (72 k-points, light settings) to 38 s (24 k-points, spin-polarised) on 4 vCPUs (AMD EPYC), summing to 93 s.", "r²SCAN+rVV10 single point, 2 runs (11 atoms, 72 k-points, spin-polarised, light settings): 30 to 33 s each on 16 vCPUs (AMD EPYC).", "r²SCAN+rVV10 relaxation, 5 runs (11 atoms): from 20 s (90 k-points, 6 steps) to 2.1 min (80 k-points, spin-polarised, 9 steps) on 16 vCPUs (AMD EPYC), summing to 5.0 min.", "r²SCAN+rVV10 single point with band energies (11 atoms, 216 k-points, bands at 149 k-points, spin-polarised): 96 s on 16 vCPUs (AMD EPYC).", "Together these used 2.2 vCPU-hours."]}}